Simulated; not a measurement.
{"formula": "SnSbO4", "space_group": "Cmmm", "property": "lattice thermal conductivity", "of": {"temperature_K": 300}, "method": {"name": "the phonons' Boltzmann equation with three-phonon, four-phonon and isotope scattering, and wave-like tunnelling between branches, on forces from r²SCAN", "program": "The DFT code, phono3py 4.13 and FourPhonon 1.3, with our own scripts for the force constants", "known_error": "In our test of r²SCAN near 300 K on 44 crystals that are bonded in three dimensions, it lay typically 13% above single crystals' measured values and 50% above polycrystals', and one in ten was off by a factor of 2. Our tests had no runs at half the displacements."}, "notes": ["The crystal is taken as perfectly ordered, and any mixing of its elements on one kind of site, as in a solid solution, would usually lower the conductivity, and greatly if their masses differ widely.", "The conductivity is a mean over directions, for the perfect lattice as it is at 0 K, whether or not that survives to this temperature.", "The force constants were fitted to the forces in 118 randomly displaced supercells, with Born charges found by perturbation theory with r²SCAN.", "The strongest bonds set the cubic forces' share, which says little of a loosely held atom.", "The carriers' medians are weighted by the heat that each mode carries, and that of the free path needn't be the product of the other two. These medians follow whichever modes still carry the heat, so more scattering can raise them.", "Branches are counted from the lowest at each wavevector.", "The phonons' mesh has 686 wavevectors, and a listed mode's share of the heat is that of all its equivalent wavevectors together. The modes nearest Γ also stand for the longer waves that the mesh misses, so their shares, and those of the lowest frequencies, depend on the mesh.", "Tunnelling between branches is in the conductivity, and is left out of the shares of the heat and of the medians.", "An element's sites are numbered in the order in which the structure lists them.", "Wavevectors q are in the reciprocal axes of the conventional cell.", "The values leave out spin–orbit coupling."], "caution": "Some of these results are doubtful; see the notes after them.", "values": {"conductivity_W_per_m_K": 7.3, "conductivity_by_axis_W_per_m_K": {"a": 6.6, "b": 6.1, "c": 9.2}, "isotopically_pure_conductivity_W_per_m_K": 7.3, "conductivity_in_100_nm_grains_W_per_m_K": 5.4, "conductivity_by_axis_within_one_100_nm_grain_W_per_m_K": {"a": 4.5, "b": 5.0, "c": 6.7}, "frequency_below_which_heat_is_carried_in_100_nm_grains_cm-1": {"50%": 109, "90%": 350}, "percent_of_heat_by_the_lowest_three_branches_in_100_nm_grains": 47, "lattice_thermal_diffusivity_mm2_per_s": 2.9, "isochoric_heat_capacity_MJ_per_m3_K": 2.55, "heat_carriers": {"median_free_path_nm": 14, "median_speed_km_per_s": 3.2, "median_lifetime_ps": 4.4, "percent_of_heat_capacity_that_carries_half_the_heat": 1.8}, "frequency_below_which_heat_is_carried_cm-1": {"50%": 78, "90%": 313}, "percent_of_heat_by_frequency_cm-1": {"0 to 50": 24, "50 to 100": 35, "100 to 150": 14, "150 to 200": 9, "200 to 250": 3, "250 to 300": 3, "300 to 350": 3, "350 to 400": 2, "400 to 450": 3, "over 450": 2}, "percent_of_heat_by_branch": {"1": 19, "2": 25, "3": 16, "4": 3, "5": 4, "6": 4, "7 to 36": 29}, "modes_that_carry_the_most_heat": [{"branch": 2, "at": "q = (0, 0, 1/7)", "equivalent_wavevectors": 2, "frequency_cm-1": 27, "speed_km_per_s": 3.5, "lifetime_ps": 120, "percent_of_heat": 3.5}, {"branch": 3, "at": "q = (0, 0, 1/7)", "equivalent_wavevectors": 2, "frequency_cm-1": 56, "speed_km_per_s": 7.6, "lifetime_ps": 26, "percent_of_heat": 3.5}, {"branch": 2, "at": "q = (1/7, 0, 0)", "equivalent_wavevectors": 2, "frequency_cm-1": 26, "speed_km_per_s": 3.5, "lifetime_ps": 130, "percent_of_heat": 3.3}, {"branch": 3, "at": "q = (1/7, 0, 1/7)", "equivalent_wavevectors": 4, "frequency_cm-1": 73, "speed_km_per_s": 6.8, "lifetime_ps": 12, "percent_of_heat": 2.1}, {"branch": 3, "at": "q = (1/7, 0, 0)", "equivalent_wavevectors": 2, "frequency_cm-1": 52, "speed_km_per_s": 7.1, "lifetime_ps": 18, "percent_of_heat": 2.0}, {"branch": 1, "at": "q = (0, 1/7, 1/7)", "equivalent_wavevectors": 4, "frequency_cm-1": 31, "speed_km_per_s": 3.1, "lifetime_ps": 54, "percent_of_heat": 2.0}, {"branch": 3, "at": "q = (1/7, 1/7, 1/7)", "equivalent_wavevectors": 8, "frequency_cm-1": 78, "speed_km_per_s": 6.2, "lifetime_ps": 7.5, "percent_of_heat": 1.9}, {"branch": 2, "at": "q = (1/7, 0, 1/7)", "equivalent_wavevectors": 4, "frequency_cm-1": 41, "speed_km_per_s": 3.8, "lifetime_ps": 32, "percent_of_heat": 1.8}], "heat_capacity_weighted_anharmonic_linewidth_percent_of_frequency": 2.7, "cubic_forces_at_classical_thermal_displacements_percent_of_harmonic": 14, "four_phonon_percent_of_heat_carrying_phonons_scattering": 8, "tunnelling_percent_of_conductivity": 8}, "structure": {"cell": {"a": 6.772, "b": 6.862, "c": 6.591}, "sites": [["Sn", "4k", 0, 0, 0.2468], ["Sb", "2b", 0.5, 0, 0], ["Sb", "2c", 0.5, 0, 0.5], ["O", "4i", 0, 0.2002, 0], ["O", "4j", 0, 0.1817, 0.5], ["O", "8o", 0.3045, 0, 0.2235]], "relaxed_in": "r²SCAN", "starting_structure": "a calculated one from the Alexandria database"}, "ground_state": {"method": "r²SCAN", "program": "dft", "energy_above_hull_meV_per_atom": 118, "magnetic_order": "none"}, "notes_on_the_results": {"notes": ["Each supercell was also run at half its displacements. The harmonic constants were fitted to the combination of both sets of forces in which the quartic ones cancel.", "The conductivity would be 10% higher without four-phonon scattering, and 1% lower in the relaxation-time approximation.", "Our own correction for the longest sound waves, which phono3py's mesh samples poorly, gives 12% of the conductivity.", "The grains' walls are taken to scatter every phonon. The conductivity in grains includes 0.61 W/(m K) of tunnelling, which was calculated again with the walls' scattering added to the modes' widths. The values by axis within one grain include tunnelling.", "Tunnelling isn't calculated again for the mean values without four-phonon scattering and with one isotope of each element, but is held at 0.61 W/(m K).", "By the fitted force constants, the lowest optical mode at Γ is 96 cm⁻¹, moving the atoms mostly along a, with 85% of its kinetic energy on Sb (69% on Sb2 and 17% on Sb1) and 12% on O; and the lowest mode of the waves that double the cell, at q = (1, 0, 1/2), is 19 cm⁻¹, moving the atoms mostly along b, with 59% of its kinetic energy on Sn and 37% on O (20% on O2 and 14% on O3). Under 40 cm⁻¹ the fit can be off by tens of cm⁻¹, and can hide a weak instability. A mode can be low because its atoms are heavy, so these shares needn't show which atom is held most loosely.", "In its harmonic spectrum, by frozen waves, a mode at Γ or on the zone's boundary is too soft, beside the calculation's noise, to be sure of its frequency or that it's real.", "The remaining notes are on the crystal's structure and ground state.", "At its size, the gap in r²SCAN is typically 20 to 40% too narrow, by our tests, and can be under half the real one."]}, "run_times": {"this_property": ["Drawing of randomly displaced supercells: 1 s on 4 vCPUs (AMD EPYC).", "r²SCAN single point, 98 runs: from 6 s (48 atoms, 12 k-points) to 36 s (60 atoms, 3×3×3 k-mesh) on 16 vCPUs, summing to 21 min.", "r²SCAN single point, 24 runs: from 15 s (36 atoms, 12 k-points) to 31 s (36 atoms, 16 k-points) on 4 vCPUs (Intel Xeon), summing to 8.9 min.", "r²SCAN DFPT permittivity and Born charges with their ground state (12 atoms, 150 k-points, 800-point k-mesh for the density and further k-points of its own for the field's response): 97 s on 16 vCPUs (Intel Xeon).", "r²SCAN single point, 118 runs: from 18 s (60 atoms, 2×2×2 k-mesh) to 2.5 min (60 atoms, 16 k-points) on 4 vCPUs (Intel Xeon), summing to 94 min.", "phono3py and FourPhonon, phonon Boltzmann transport with three-phonon scattering and randomly sampled four-phonon processes, after a fit of force constants to given forces (12 atoms, 686 three-phonon q-points): 5.3 min on 16 vCPUs (Intel Xeon).", "Together these used 14 vCPU-hours."]}}